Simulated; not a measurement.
{"formula": "KErSnI6", "space_group": "P312", "property": "Mössbauer parameters", "of": {"nucleus": "119Sn"}, "method": {"name": "r²SCAN+rVV10", "program": "our DFT code", "known_error": "In our tests its isomer shifts missed 27 measured ones by 0.12 mm/s on average, and its splittings were typically a quarter off, and too large for tin(II)."}, "notes": ["The parameters are for atoms at rest. Velocities are for the γ ray of 23.87 keV. The splitting has the sign of eQVzz, for the excited level's tabulated quadrupole moment Q of −132 mb (Stone, IAEA, INDC(NDS)-0833, 2021).", "The isomer shift is against CaSnO₃ or SnO₂, from the density at the nucleus by a straight line that is fitted to the measured shifts of 27 sites. How well it ranks similar crystals hasn't been tested. Any hyperfine field from the 4f moments of Er is left out.", "Spin–orbit coupling is left out, which can move the gradients at and beside Sn and I. In our tests it moved some heavy elements' by next to nothing, and Bi's in Bi₂Se₃ by over half.", "The remaining notes are on the crystal's structure and ground state.", "Er is calculated as trivalent, with its 4f electrons held in the core, so their moment and levels are left out. Its PAW file is pslibrary's, regenerated with an added f projector that was set by agreement with VASP.", "The gap in r²SCAN+rVV10 is usually too narrow, but the 4f levels that are left out, above all Pr's and Tb's, can really lie inside a wide gap, and make the real one narrower still.", "With spin–orbit coupling a gap in r²SCAN+rVV10 is usually too narrow, so it needn't be nearer the real one than the gap without.", "The ground state's values with spin–orbit coupling are our DFT code's without it, plus the changes that VASP finds in r²SCAN, since our DFT code can't add it with our PAW files that hold 4f electrons in the core."], "caution": "The crystal's structure or ground state is in some doubt; see the notes after the results.", "values": {"sites": {"Sn": {"isomer_shift_mm_per_s": 4.04, "quadrupole_splitting_mm_per_s": 0.01, "Vzz_1e21_V_per_m2": -0.102, "asymmetry": 0, "Vzz_axis": "along c"}}}, "structure": {"cell": {"a": 7.91, "c": 7.309}, "sites": [["K", "1a", 0, 0, 0], ["Er", "1d", "1/3", "2/3", 0.5], ["Sn", "1f", "2/3", "1/3", 0.5], ["I", "6l", 0.0155, 0.3712, 0.2598]], "relaxed_in": "r²SCAN+rVV10", "starting_structure": "a calculated one from the Alexandria database"}, "ground_state": {"method": "r²SCAN+rVV10", "program": "our DFT code", "energy_above_hull_meV_per_atom": 19, "magnetic_order_without_4f_moments": "none"}, "notes_on_the_results": {"notes": ["By Löwdin's projections, Sn's valence shell holds 1.97 s and 1.65 p electrons, of which the p orbital along the axis of Vzz holds 0.55 electrons, and the two across it 0.55 each on average. These counts move charge from anions to cations, so they compare only between sites with like neighbours, and to about 0.03 electron. In our tests an imbalance of under 0.2 electron followed the gradient poorly. In a few test crystals an s electron was worth about +3.6 mm/s of shift, and a p electron −0.4.", "The remaining notes are on the crystal's structure and ground state.", "The ground state's band edges weren't searched for again with spin–orbit coupling, so its gap with that may be too wide."]}, "run_times": {"this_property": ["Our DFT code, r²SCAN+rVV10 single point with electric field gradients (9 atoms, 5×5×5 k-mesh): 41 s on 4 vCPUs (Intel Xeon).", "Our DFT code, r²SCAN+rVV10 single point (9 atoms, 5×5×5 k-mesh): 56 s on 4 vCPUs (Intel Xeon).", "Together these used 6.5 vCPU-minutes."]}}